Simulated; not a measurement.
{"formula": "MnFeGe", "space_group": "P-3m1", "property": "relaxed structure and formation energy", "method": {"name": "r²SCAN", "program": "dft", "known_error": "On magnetic metals in our tests, it missed measured formation enthalpies by 0.08 eV per atom and volumes by 2% on average."}, "notes": ["A learned potential took the relaxation's first steps, and DFT finished it. No distortion of lower symmetry was looked for, except any that an order of spins or orbitals brings, so the crystal may be unstable against one.", "The hull is built from a list of measured and predicted phases of these elements, in the same method. Most of those were relaxed by a learned potential and then loosely by DFT, which in a few left the potential's cell as it was.", "In our tests the cohesive energies of 22 transition metals missed by 0.4 eV per atom on average, and a compound carries its elements' errors in proportion.", "The states at the Fermi level are averaged over about 0.1 eV.", "A label such as Mn1 counts that element's sites, in the structure's order.", "The formation energy is relative to antiferromagnetic δ-Mn (lower in r²SCAN than its usual form), ferromagnetic bcc Fe and diamond Ge.", "r²SCAN puts the magnetic metals Cr, Fe and Co too low in energy beside many of their compounds, so one that has been made can seem unstable, most of all where that element is among its competing phases. In our tests, the formation energies of CoSb, Co₂P, Zr₂Co, HfCo₂, FeGe, FeSi and Cr₃Si lay about 0.1 to 0.2 eV per atom above measured ones, but those of Pt's alloys with Cr or Fe (CrPt₃, FePt, FePt₃ and Fe₃Pt) lay about as far below.", "r²SCAN can give a metal moments that are too large, or that the real one lacks, and can choose the wrong order.", "r²SCAN's large moments on Mn made several metals' volumes over 5% too large in our tests."], "caution": "Some of these results are doubtful; see the notes after them.", "values": {"formation_energy_eV_per_atom": -0.06, "energy_above_hull_meV_per_atom": 97, "cohesive_energy_eV_per_atom": 3.98, "band_gap_eV": 0.0, "states_at_fermi_level_per_eV_per_atom": 0.57, "unenhanced_sommerfeld_coefficient_mJ_per_K2_per_mol_of_atoms": 1.33, "density_g_per_cm3": 7.74, "volume_Å3_per_atom": 13.12, "magnetic_order": "ferrimagnetic", "kind_of_order_is_decided_in_this_method": true, "net_moment_μB_per_formula_unit": 1.67, "dimensions_of_bonding": 3, "is_polar": false, "nearest_neighbours_Å": {"Fe–Ge": 2.41, "Mn–Fe": 2.62, "Mn–Mn": 2.66}, "neighbours": {"Mn1": "6 Fe at 2.62 Å, 2 Mn at 2.66 Å and 6 Ge at 2.76 Å", "Mn2": "2 Mn at 2.66 Å, 6 Ge at 2.70 Å and 6 Fe at 2.87 Å", "Fe": "5 Ge (3 at 2.41, 1 at 2.46 and 1 at 2.86 Å) and 6 Mn (3 at 2.62 and 3 at 2.87 Å)", "Ge": "5 Fe (3 at 2.41, 1 at 2.46 and 1 at 2.86 Å) and 6 Mn (3 at 2.70 and 3 at 2.76 Å)"}, "shortest_distances_of_other_pairs_Å": {"Fe–Fe": 3.21, "Ge–Ge": 3.49}, "lowest_mixture_of_other_formulas": [{"formula": "Mn4FeGe3", "space_group": "P-31m", "share_of_atoms": 0.667, "formation_energy_eV_per_atom": -0.181, "structure_is_from": "the Materials Project"}, {"formula": "Fe3Ge", "space_group": "Pm-3m", "share_of_atoms": 0.333, "formation_energy_eV_per_atom": -0.075, "structure_is_from": "the Materials Project"}], "energy_above_that_mixture_meV_per_atom": 86}, "structure": {"cell": {"a": 4.133, "c": 5.323}, "sites": [["Mn", "1a", 0, 0, 0], ["Mn", "1b", 0, 0, 0.5], ["Fe", "2d", "1/3", "2/3", 0.2015], ["Ge", "2d", "1/3", "2/3", 0.7387]], "relaxed_in": "r²SCAN", "before_relaxation": {"source": "a calculated one from the Open Quantum Materials Database", "space_group": "P6_3/mmc", "cell": {"a": 4.098, "c": 5.035}, "sites": [["Mn", "2a", 0, 0, 0], ["Fe", "2c", "1/3", "2/3", 0.25], ["Ge", "2d", "1/3", "2/3", 0.75]]}}, "notes_on_the_results": {"notes": ["The crystal's relaxation began in space group P6_3/mmc with 6 atoms in the primitive cell, and didn't keep that symmetry.", "The crystal lies 97 meV per atom above another structure of this formula, one built by analogy with a form of MnNiGe, in space group Pnma. That structure has a formation energy of −0.157 eV per atom and 13.3 Å³ per atom, and is listed with 12 atoms in its primitive cell. On its own mesh of k-points, that structure's gap is zero in r²SCAN (a full calculation may find another magnetic order).", "Against the structure on which the magnetic orders were first compared, the lowest one's relaxation strains the crystal by up to 1.3% and shifts atoms by up to 0.26 Å."]}, "run_times": {"relaxation_and_ground_state": ["r²SCAN single point, 13 runs (6 atoms, spin-polarised): from 14 s (180 k-points) to 99 s (800 k-points, light settings) on 4 vCPUs, summing to 12 min.", "r²SCAN single point, 4 runs (12 atoms, 400 k-points, spin-polarised, light settings): 12 to 49 s each on 16 vCPUs (AMD EPYC), summing to 2.4 min.", "r²SCAN relaxation (6 atoms, 648 k-points, spin-polarised, 7 steps): 2.6 min on 4 vCPUs (Intel Xeon).", "r²SCAN relaxation, 6 runs (spin-polarised): from 32 s (6 atoms, 486 k-points, 6 steps) to 5.7 min (12 atoms, 240 k-points, 9 steps) on 16 vCPUs, summing to 14 min.", "r²SCAN single point with band energies (6 atoms, 1,152 k-points, bands at 330 k-points, spin-polarised): 41 s on 16 vCPUs (AMD EPYC).", "Together these used 5.5 vCPU-hours."]}}